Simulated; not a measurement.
{"formula": "Hg3Se2S", "space_group": "Cc", "property": "surface energy and work function", "of": {"face": "(0 1 0)", "termination": "Hg2SeS, with Hg2Se2 at 2.16 Å beneath it as cut"}, "method": {"name": "r²SCAN+rVV10 on a slab", "program": "dft"}, "notes": ["The cut breaks 3.9 Hg–S (2.56 Å) and 3.9 Hg–Se (2.65 Å) bonds per nm², for the two new faces together.", "The slab is bare and stoichiometric. A learned potential (PET-OMat) chose its cut and starting positions, from which r²SCAN+rVV10 relaxed it.", "The values leave out spin–orbit coupling."], "caution": "Some of these results are doubtful; see the notes after them.", "values": {"surface_energy_J_per_m2": null, "work_function_eV": null}, "structure": {"cell": {"a": 7.42, "b": 12.857, "c": 7.419, "beta": 109.44}, "sites": [["Hg", "4a", 0, 0.0778, 0], ["Hg", "4a", 0.0017, 0.2431, 0.5148], ["Hg", "4a", 0.0131, 0.4165, 0.0179], ["Se", "4a", 0.3795, 0.0848, 0.1369], ["Se", "4a", 0.3805, 0.2529, 0.6354], ["S", "4a", 0.3791, 0.4192, 0.1351]], "relaxed_in": "r²SCAN+rVV10", "starting_structure": "a calculated one from the Alexandria database", "slab": {"atoms": 24, "thickness_A": 12.9, "surface_cell": {"a": 7.42, "b": 7.42, "gamma": 109.4}}}, "ground_state": {"method": "r²SCAN+rVV10", "program": "dft", "energy_above_hull_meV_per_atom": 32, "magnetic_order": "none"}, "notes_on_the_results": {"notes": ["More than 3.5 Å below the face, neighbouring atoms move 0.7 Å against each other as the slab relaxes, so it may no longer be a piece of this crystal. So its figures are unreliable, and none is given as a value.", "The remaining notes are on the crystal's structure and ground state.", "The ground state's bands, in r²SCAN+rVV10, touch or overlap only slightly, and that functional can close a real gap."], "on_the_method": {"known_error": "None applies, since it gives no value."}}, "run_times": {"this_property": ["The learned potential PET-OMat, first guess at the structure, which DFT may not use (12 atoms): 6 s on 4 vCPUs (AMD EPYC).", "The learned potential PET-OMat, screening and relaxations of candidate slabs, 3 runs (at most 112 atoms): from 70 s (1 face) to 4.0 min (15 faces) on 16 vCPUs, summing to 6.7 min.", "r²SCAN+rVV10 relaxation in a fixed cell (24 atoms, 25 k-points, cell with vacuum, 7 steps): 12 min on 4 vCPUs (Intel Xeon Platinum 8375C).", "r²SCAN+rVV10 single point, 3 runs: from 46 s (12 atoms, 704 k-points) to 1.9 min (24 atoms, 64 k-points, cell with vacuum) on 16 vCPUs (AMD EPYC), summing to 4.0 min.", "r²SCAN+rVV10 relaxation in a fixed cell, 4 runs (cell with vacuum): from 85 s (24 atoms, 25 k-points, 7 steps) to 18 min (48 atoms, 15 k-points, 33 steps) on 16 vCPUs (AMD EPYC), summing to 22 min.", "r²SCAN+rVV10 single point, 6 runs: from 48 s (12 atoms, 640 k-points) to 3.0 min (48 atoms, 40 k-points, cell with vacuum) on 16 vCPUs, summing to 10 min.", "r²SCAN+rVV10 single point with band energies, 2 runs (24 atoms, 64 k-points, bands at 20 k-points, cell with vacuum): 1.8 to 1.9 min each on 16 vCPUs.", "Together these used 13 vCPU-hours.", "These runs were for 5 cuts of its faces together."]}}